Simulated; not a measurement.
{"formula": "BaZn2Sn2", "space_group": "I4/mmm", "property": "electric field gradients and quadrupole couplings", "method": {"name": "r²SCAN", "program": "dft", "known_error": "In our tests on 74 crystals, 83 quadrupole couplings of various elements lay typically 10% from the measured ones, and within 25% four times in five, though small ones can be far off."}, "notes": ["The gradients are for atoms at rest. Vzz is the tensor's principal value of largest size. A coupling is the size of eQVzz/h, for the isotope's tabulated quadrupole moment Q (Stone, IAEA, INDC(NDS)-0833, 2021).", "Spin–orbit coupling is left out, which can move the gradients at and beside Sn. In our tests it moved some heavy elements' by next to nothing, and Bi's in Bi₂Se₃ by over half."], "caution": "Some of these results are doubtful; see the notes after them.", "structure": {"cell": {"a": 4.813, "c": 11.223}, "sites": [["Ba", "2a", 0, 0, 0], ["Zn", "4d", 0, 0.5, 0.25], ["Sn", "4e", 0, 0, 0.371]], "relaxed_in": "r²SCAN", "starting_structure": "a calculated one from the Open Quantum Materials Database"}, "values": {"sites": {"Ba": {"Vzz_1e21_V_per_m2": 3.76, "asymmetry": 0.0, "isotope": "137Ba", "quadrupole_coupling_size_MHz": 21.5, "highest_NQR_line_MHz": 10.7}, "Zn": {"Vzz_1e21_V_per_m2": -2.12, "asymmetry": 0.0, "Vzz_axis": "along c", "isotope": "67Zn", "quadrupole_coupling_size_MHz": 6.26, "highest_NQR_line_MHz": 1.88}, "Sn": {"Vzz_1e21_V_per_m2": 10.6, "asymmetry": 0.0}}}, "ground_state": {"method": "r²SCAN", "program": "dft", "energy_above_hull_meV_per_atom": 19, "magnetic_order": "none"}, "notes_on_the_results": {"notes": ["At Ba and Sn, a coarser mesh of k-points may change the gradient by up to a quarter, or by 0.04 × 10²¹ V/m² where it is small.", "The remaining notes are on the crystal's structure and ground state.", "The crystal lies 19 meV per atom above another structure of this formula, a measured one (COD 7222661) in space group P4/nmm."]}, "run_times": {"this_property": ["r²SCAN single point with electric field gradients, 2 runs (5 atoms): 33 s (1,600 k-points) and 39 s (3,200 k-points) on 4 vCPUs (Intel Xeon)."]}}